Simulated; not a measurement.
{"formula": "Cu2FeSnS4", "space_group": "P-42m", "property": "surface energy and work function", "of": {"face": "(1 1 1)", "terminations": ["3 S, with S at 0.15 Å beneath it as cut", "Cu2FeSn, with S at 0.66 Å beneath it as cut"]}, "method": {"name": "r²SCAN on a slab", "program": "dft", "known_error": "In our r²SCAN tests on four faces of Fe and Ni, work functions were 0.25 to 1.0 eV too low, and Fe's mean surface energy matched measurement; other magnets' are untested."}, "notes": ["The slab was started in the crystal's magnetic order, and no other was tried at the face.", "The surface stress is rough: in our test on one face of a metal, it went from 0.8 to 1.9 N/m with the mesh and the thickness.", "The moments are sizes, for each element's outermost atoms, however deep those lie. Each is within a sphere whose radius is about 0.4 of its atom's shortest bond, so a change in that bond at the face changes the value by that alone.", "The cut breaks 4.0 Cu–S (2.30 Å), 2.0 Fe–S (2.31 Å) and 2.0 Sn–S (2.45 Å) bonds per nm², for the two new faces together.", "The slab's two sides differ, so its energy and stress are their means, and any pair of numbers is in the order of the terminations.", "The slab is bare and stoichiometric. A learned potential (PET-OMat) chose its cut and starting positions, from which r²SCAN relaxed it, with its middle held. A reconstruction may have been missed, and no other thickness was tried.", "The values leave out spin–orbit coupling.", "The remaining notes are on the crystal's structure and ground state.", "r²SCAN can give a metal moments that are too large, or that the real one lacks, and can choose the wrong order."], "caution": "The crystal's structure or ground state is in some doubt; see the notes after the results.", "structure": {"cell": {"a": 5.442, "c": 5.313}, "sites": [["Cu", "2e", 0.5, 0, 0], ["Fe", "1b", 0.5, 0.5, 0.5], ["Sn", "1c", 0, 0, 0.5], ["S", "4n", 0.2613, 0.2613, 0.2358]], "relaxed_in": "r²SCAN", "starting_structure": "a calculated one from the Materials Project", "slab": {"atoms": 64, "thickness_A": 12.5, "surface_cell": {"a": 7.7, "b": 13.12, "gamma": 90.0}}}, "values": {"mean_surface_energy_J_per_m2": 0.43, "work_function_eV": [6.0, 4.31], "mean_tensile_surface_stress_averaged_over_directions_N_per_m": 0.4, "outer_atoms_move_out_from_slab_middle_A": [{"S": -0.03}, {"Cu": -0.62, "Sn": 0.58, "Fe": -0.76}], "moment_within_spheres_of_topmost_atoms_μB": [{"Fe": 3.43}, {"Fe": 3.17}], "their_moment_within_spheres_in_the_crystal_μB": [{"Fe": 3.21}, {"Fe": 3.21}]}, "ground_state": {"method": "r²SCAN", "program": "dft", "energy_above_hull_meV_per_atom": 19, "magnetic_order": "antiferromagnetic"}, "notes_on_the_results": {"notes": ["The remaining notes are on the crystal's structure and ground state.", "The ground state's bands, in r²SCAN, touch or overlap only slightly, and that functional can close a real gap."]}, "run_times": {"this_property": ["The learned potential PET-OMat, first guess at the structure, which DFT may not use (16 atoms): 8 s on 4 vCPUs (AMD EPYC).", "The learned potential PET-OMat, screening and relaxations of candidate slabs, 4 runs: from 74 s (at most 96 atoms, 1 face) to 4.7 min (at most 96 atoms, 12 faces) on 16 vCPUs (AMD EPYC), summing to 9.3 min.", "r²SCAN relaxation in a fixed cell, 4 runs (spin-polarised, cell with vacuum): from 1.9 min (32 atoms, 25 k-points, 5 steps) to 5.8 min (64 atoms, 15 k-points, 6 steps) on 16 vCPUs (Intel Xeon), summing to 17 min.", "r²SCAN single point, 7 runs (spin-polarised): from 42 s (16 atoms, 792 k-points) to 9.6 min (64 atoms, 40 k-points, cell with vacuum) on 16 vCPUs, summing to 26 min.", "r²SCAN single point with band energies (32 atoms, 64 k-points, bands at 11 k-points, spin-polarised, cell with vacuum): 64 s on 16 vCPUs (AMD EPYC).", "Together these used 14 vCPU-hours.", "These runs were for 4 cuts of its faces together."]}}